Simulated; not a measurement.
{"formula": "Fe2Rh3Pd", "space_group": "P4/mmm", "property": "relaxed structure and formation energy", "method": {"name": "r²SCAN", "program": "dft", "known_error": "On magnetic metals in our tests, it missed measured formation enthalpies by 0.08 eV per atom and volumes by 2% on average. Its competing phases and elements may have used any of our builds. Put on one zero, their energies agreed within 0.13 meV per atom in nine of ten, but about one magnetic run in fifty ended in another state."}, "notes": ["A learned potential took the relaxation's first steps, and DFT finished it. No distortion of lower symmetry was looked for, except any that an order of spins or orbitals brings, so the crystal may be unstable against one.", "The hull is built from a list of measured and predicted phases of these elements, in the same method. Most of those were relaxed by a learned potential and then loosely by DFT, which in a few left the potential's cell as it was.", "In our tests the cohesive energies of 22 transition metals missed by 0.4 eV per atom on average, and a compound carries its elements' errors in proportion.", "The states at the Fermi level are averaged over about 0.1 eV.", "A label such as Rh1 counts that element's sites, in the structure's order.", "The formation energy is relative to ferromagnetic bcc Fe, fcc Rh and fcc Pd (ferromagnetic in r²SCAN, unlike the real metal; the moments lower that metal by about 10 meV per Pd atom).", "Our list of phases has no other structure of this formula, so none was compared.", "r²SCAN puts the magnetic metals Cr, Fe and Co too low in energy beside many of their compounds, so one that has been made can seem unstable, most of all where that element is among its competing phases. In our tests, the formation energies of CoSb, Co₂P, Zr₂Co, HfCo₂, FeGe, FeSi and Cr₃Si lay about 0.1 to 0.2 eV per atom above measured ones, but those of Pt's alloys with Cr or Fe (CrPt₃, FePt, FePt₃ and Fe₃Pt) lay about as far below.", "The calculation leaves out spin–orbit coupling, which is strong on Rh, and can change or remove the moments, and with them the order and any gap.", "r²SCAN can give a metal moments that are too large, or that the real one lacks, and can choose the wrong order."], "values": {"formation_energy_eV_per_atom": -0.128, "energy_above_hull_meV_per_atom": 42, "cohesive_energy_eV_per_atom": 5.09, "band_gap_eV": 0.0, "states_at_fermi_level_per_eV_per_atom": 0.45, "unenhanced_sommerfeld_coefficient_mJ_per_K2_per_mol_of_atoms": 1.05, "density_g_per_cm3": 10.48, "volume_Å3_per_atom": 13.92, "magnetic_order": "ferromagnetic", "kind_of_order_is_decided_in_this_method": true, "net_moment_μB_per_formula_unit": 10.26, "dimensions_of_bonding": 3, "is_polar": false, "nearest_neighbours_Å": {"Fe–Rh": 2.52, "Rh–Pd": 2.79}, "neighbours": {"Fe": "8 Rh (4 at 2.52 and 4 at 2.59 Å) and 4 Fe at 2.95 Å", "Rh1": "8 Fe at 2.59 Å and 6 Rh at 2.95 Å", "Rh2": "4 Fe at 2.52 Å, 4 Pd at 2.79 Å and 5 Rh at 2.95 Å", "Pd": "8 Rh at 2.79 Å and 4 Pd at 2.95 Å"}, "shortest_distances_of_other_pairs_Å": {"Fe–Pd": 3.26}, "lowest_mixture_of_other_formulas": [{"formula": "FeRh", "space_group": "Pm-3m", "share_of_atoms": 0.5, "formation_energy_eV_per_atom": -0.235, "structure_is_from": "the Materials Project"}, {"formula": "FeRh7", "space_group": "Fm-3m", "share_of_atoms": 0.286, "formation_energy_eV_per_atom": -0.065, "structure_is_from": "Alexandria"}, {"formula": "Fe2Pd7", "space_group": "Fmmm", "share_of_atoms": 0.214, "formation_energy_eV_per_atom": -0.157, "structure_is_by_analogy": true}], "energy_above_that_mixture_meV_per_atom": 42}, "structure": {"cell": {"a": 2.948, "c": 9.608}, "sites": [["Fe", "2g", 0, 0, 0.1607], ["Rh", "1c", 0.5, 0.5, 0], ["Rh", "2h", 0.5, 0.5, 0.3074], ["Pd", "1b", 0, 0, 0.5]], "relaxed_in": "r²SCAN", "before_relaxation": {"source": "a calculated one from the Alexandria database", "space_group": "P4/mmm", "cell": {"a": 2.973, "c": 9.62}, "sites": [["Fe", "2g", 0, 0, 0.1612], ["Rh", "1c", 0.5, 0.5, 0], ["Rh", "2h", 0.5, 0.5, 0.3082], ["Pd", "1b", 0, 0, 0.5]]}}, "run_times": {"relaxation_and_ground_state": ["The learned potential PET-OMat, first guess at the structure, which DFT may not use (6 atoms): 7 s on 4 vCPUs (Intel Xeon).", "r²SCAN single point, 19 runs: from 11 s (6 atoms, 392 k-points, light settings) to 49 s (12 atoms, 216 k-points, spin-polarised, light settings) on 4 vCPUs (Intel Xeon), summing to 9.0 min.", "r²SCAN single point, 3 runs (spin-polarised): from 11 s (12 atoms, 576 k-points) to 34 s (12 atoms, 546 k-points) on 16 vCPUs, summing to 60 s.", "r²SCAN relaxation, 3 runs (spin-polarised): from 16 s (6 atoms, 486 k-points, 6 steps) to 26 s (12 atoms, 240 k-points, 7 steps) on 16 vCPUs, summing to 66 s.", "r²SCAN single point with band energies (6 atoms, 1,152 k-points, bands at 247 k-points, spin-polarised): 20 s on 16 vCPUs (Intel Xeon).", "Together these used 76 vCPU-minutes."]}}